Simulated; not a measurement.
{"formula": "SrZnAsF", "space_group": "P4/nmm", "property": "point defect", "of": {"defect": "La on Sr's site"}, "method": {"name": "r²SCAN supercell at one k-point, searched from several starting structures in PBEsol, corrected for its size, and set against HSE06's band edges", "program": "VASP 6.6.1, with our DFT code for the band edges and the permittivity, and pydefect 0.10.1 for the correction", "known_error": "Twenty donors' levels were 0.15 eV from measured ones on average, but the seven deeper than 0.1 eV were 0.4 off and the worst 1.4; formation energies were 0.5 eV off for Schottky and Frenkel pairs, nearly all in halides, and a like calculation of neutral oxygen vacancies was 0.8 eV off."}, "notes": ["Charges from +1 to −1 were calculated, in a supercell of 64 atoms whose images lie 11.6 Å apart. There, at one mean-value k-point, away from Γ, VASP relaxed seven defect structures with PBEsol, and then, with r²SCAN, the best at each charge that the defect held. A relaxation stops, often at its first step in the second functional, once it is predicted to gain under 4 meV more in the first or 8 meV in the second, and that gain is counted. One that runs out of steps may have up to 50 meV left. The size correction (after Kumagai and Oba) uses a static permittivity of 13.1 to 17.0 by axis.", "Only the nearest neighbours are listed, so longer bonds may be left out."], "caution": "Some of these results are doubtful; see the notes after them.", "structure": {"origin_choice": 2, "cell": {"a": 4.099, "c": 9.124}, "sites": [["Sr", "2c", 0.25, 0.25, 0.3468], ["Zn", "2a", 0.75, 0.25, 0], ["As", "2c", 0.25, 0.25, 0.8318], ["F", "2b", 0.75, 0.25, 0.5]], "relaxed_in": "r²SCAN", "starting_structure": "a calculated one from the Materials Project"}, "values": {"host_band_gap_eV": 1.5, "stable_charges": [1, 0], "further_charges_may_be_stable": true, "transition_levels": [{"charges": "+1/0", "above_valence_band_eV": 1.49, "below_conduction_band_eV": 0.01, "kind": "shallow donor"}], "formation_energy_with_fermi_level_at_valence_band_top_eV": {"+1": -0.69, "0": 0.8}, "formation_energy_with_fermi_level_in_mid_gap_eV": 0.06, "growth_for_these_energies": {"favours_the_defect": "most", "chemical_potentials_from_elements_at_0_K_eV": {"La": -3.05, "Sr": -2.81}, "in_equilibrium_with": ["solid LaAs from the Materials Project", "solid LaF₃ from the Materials Project", "solid LaZn₁₃ from the Materials Project", "solid LaZn₃As₃ from the Materials Project"]}}, "ground_state": {"method": "r²SCAN", "program": "our DFT code", "energy_above_hull_meV_per_atom": 0, "magnetic_order": "none"}, "notes_on_the_results": {"notes": ["Aligned by the mean electrostatic potential, HSE06's valence-band top lies 0.22 eV below r²SCAN's, and its conduction-band bottom 0.21 eV above r²SCAN's, whose gap is 1.07 eV with the supercell's settings. Unless it is said below, a deep level stays put while those edges move, so its depth changes by that edge's shift.", "The level (+1/0) is shallow: no deeper state of its electron was found by a search that began in PBEsol, and a hydrogen-like model with a calculated band mass of 0.25 free-electron masses binds it by roughly 0.014 eV.", "At a charge of +1, it has 4 F at 2.45 Å and 4 As at 3.22 Å, where Sr had 4 F at 2.48 Å and 4 As at 3.32 Å.", "Where La has a partly filled d or f shell, its levels are less sure, since r²SCAN misplaces such a shell. At a charge of −1 the extra electrons spread widely from each of the search's usual starting structures that settled in PBEsol, whose conduction band lies too low. So two distorted starting structures were relaxed again at a k-point where that band lies 0.83 eV higher. None gave a settled structure with those electrons localised in the gap. A DX centre isn't ruled out.", "F₂ is taken as no richer than at 1000 K and 1 bar, and all else is at 0 K. With the Fermi level less than 0.69 eV above the valence-band top its energy is below zero, so it would form until it had pushed the Fermi level back.", "The remaining notes are on the crystal's structure and ground state.", "At its size, the gap in r²SCAN is typically 20 to 40% too narrow, by our tests, and can be under half the real one."]}, "run_times": {"this_property": ["Our DFT code, r²SCAN single point (8 atoms, 64 k-points): 6 s on 4 vCPUs (AMD EPYC).", "Our DFT code, HSE06 single point (8 atoms, 147 k-points): 24 s on 16 vCPUs (AMD EPYC).", "Our DFT code, r²SCAN single point with band energies (8 atoms, 128 k-points, bands at 4 k-points): 12 s on 4 vCPUs (Intel Xeon).", "Our DFT code, r²SCAN DFPT Γ-point phonons, permittivity and Born charges with their ground state (8 atoms, 144 k-points, 1,152-point k-mesh for the density and further k-points of its own for the field's response): 74 s on 16 vCPUs (AMD EPYC).", "pydefect, finite-size charge corrections, 6 runs: 2 to 3 s each on 4 vCPUs, summing to 14 s.", "Its runs, timed or not, include those on the perfect crystal, and any on an element, but not those behind its hull of competing phases."]}}